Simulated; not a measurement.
{"formula": "Na2TeBr6", "space_group": "R-3", "property": "lattice thermal conductivity", "of": {"temperature_K": 300}, "method": {"name": "the phonons' Boltzmann equation with three-phonon, four-phonon and isotope scattering, and wave-like tunnelling between branches, on forces from r²SCAN+rVV10", "program": "The DFT code, phono3py 4.13 and FourPhonon 1.3, with our own scripts for the force constants", "known_error": "In our test of r²SCAN+rVV10 near 300 K on 14 crystals of layers or chains, and none of molecules, it was typically a factor of 1.4 from the measured value, and mostly too high."}, "notes": ["The crystal is taken as perfectly ordered, and any mixing of its elements on one kind of site, as in a solid solution, would usually lower the conductivity, and greatly if their masses differ widely.", "The conductivity is a mean over directions, for the perfect lattice as it is at 0 K, whether or not that survives to this temperature.", "The force constants were fitted to the forces in 158 randomly displaced supercells, with Born charges found by perturbation theory with r²SCAN.", "Across weak bonds the value is the least sure: in three layered crystals, other random supercells moved it by 11 to 24%, and the ratio of the best direction to the worst by up to 37%.", "The strongest bonds set the cubic forces' share, which says little of a loosely held atom.", "The carriers' medians are weighted by the heat that each mode carries, and that of the free path needn't be the product of the other two. These medians follow whichever modes still carry the heat, so more scattering can raise them.", "The carriers' speed along a direction is only its part that way, and the figures that name no direction are of the mean.", "Branches are counted from the lowest at each wavevector.", "The phonons' mesh has 1,089 wavevectors, and a listed mode's share of the heat is that of all its equivalent wavevectors together. The modes nearest Γ also stand for the longer waves that the mesh misses, so their shares, and those of the lowest frequencies, depend on the mesh. The four-phonon rates are sampled at random, so the lifetime and share of a mode that is scattered mostly that way can be far off.", "Tunnelling between branches is in the conductivity, and is left out of the shares of the heat and of the medians.", "Wavevectors q are in the reciprocal axes of the conventional cell.", "The values leave out spin–orbit coupling.", "The remaining notes are on the crystal's structure and ground state.", "The gap of a halide in r²SCAN+rVV10 is typically 25 to 35% too narrow, by our tests.", "With spin–orbit coupling a gap in r²SCAN+rVV10 is usually too narrow, so it needn't be nearer the real one than the gap without."], "caution": "Some of these results are doubtful; see the notes after them.", "structure": {"cell": {"a": 7.161, "c": 18.58}, "sites": [["Na", "6c", 0, 0, 0.3254], ["Te", "3a", 0, 0, 0], ["Br", "18f", 0.0164, 0.3187, 0.0851]], "relaxed_in": "r²SCAN+rVV10", "starting_structure": "a calculated one, made by putting other elements into a structure from the Materials Project or the Crystallography Open Database and relaxing it with the learned potential PET-OMat"}, "values": {"conductivity_W_per_m_K": 0.69, "conductivity_by_axis_W_per_m_K": {"a": 0.87, "b": 0.87, "c": 0.34}, "isotopically_pure_conductivity_W_per_m_K": 0.69, "conductivity_in_100_nm_grains_W_per_m_K": 0.61, "conductivity_by_axis_within_one_100_nm_grain_W_per_m_K": {"a": 0.77, "b": 0.77, "c": 0.29}, "frequency_below_which_heat_is_carried_in_100_nm_grains_cm-1": {"50%": 31, "90%": 82}, "percent_of_heat_by_the_lowest_three_branches_in_100_nm_grains": 61, "lattice_thermal_diffusivity_mm2_per_s": 0.52, "isochoric_heat_capacity_MJ_per_m3_K": 1.32, "heat_carriers": {"median_free_path_nm": 7.3, "median_speed_km_per_s": 1.2, "median_lifetime_ps": 6.2, "percent_of_heat_capacity_that_carries_half_the_heat": 2.2}, "heat_carriers_along_the_best_direction": {"median_speed_km_per_s": 0.98, "median_lifetime_ps": 5.4, "percent_of_heat_capacity_that_carries_half_the_heat": 1.7}, "heat_carriers_along_the_worst_direction": {"median_speed_km_per_s": 0.83, "median_lifetime_ps": 9.5, "percent_of_heat_capacity_that_carries_half_the_heat": 0.43}, "frequency_below_which_heat_is_carried_cm-1": {"50%": 28, "90%": 78}, "percent_of_heat_by_frequency_cm-1": {"0 to 20": 33, "20 to 40": 34, "40 to 60": 14, "60 to 80": 9, "80 to 100": 3, "100 to 120": 0, "120 to 140": 0, "140 to 160": 1, "over 160": 5}, "percent_of_heat_by_branch": {"1": 25, "2": 21, "3": 20, "4": 9, "5": 4, "6": 5, "7 to 27": 17}, "modes_that_carry_the_most_heat": [{"branch": 3, "at": "q = (1/11, 0, 0)", "equivalent_wavevectors": 6, "frequency_cm-1": 13, "speed_km_per_s": 2.7, "lifetime_ps": 27, "percent_of_heat": 4.5}, {"branch": 1, "at": "q = (1/11, 0, 0)", "equivalent_wavevectors": 6, "frequency_cm-1": 6, "speed_km_per_s": 1.2, "lifetime_ps": 80, "percent_of_heat": 2.5}, {"branch": 2, "at": "q = (1/11, 0, 0)", "equivalent_wavevectors": 6, "frequency_cm-1": 8, "speed_km_per_s": 1.7, "lifetime_ps": 36, "percent_of_heat": 2.4}, {"branch": 1, "at": "q = (0, 1/11, 1/3)", "equivalent_wavevectors": 6, "frequency_cm-1": 10, "speed_km_per_s": 1.6, "lifetime_ps": 37, "percent_of_heat": 2.2}, {"branch": 1, "at": "q = (1/11, 0, 1/3)", "equivalent_wavevectors": 6, "frequency_cm-1": 10, "speed_km_per_s": 1.6, "lifetime_ps": 34, "percent_of_heat": 2.1}, {"branch": 3, "at": "q = (0, 1/11, 1/3)", "equivalent_wavevectors": 6, "frequency_cm-1": 18, "speed_km_per_s": 2.3, "lifetime_ps": 10, "percent_of_heat": 1.4}, {"branch": 2, "at": "q = (0, 1/11, 1/3)", "equivalent_wavevectors": 6, "frequency_cm-1": 12, "speed_km_per_s": 1.5, "lifetime_ps": 25, "percent_of_heat": 1.3}, {"branch": 2, "at": "q = (1/11, 0, 1/3)", "equivalent_wavevectors": 6, "frequency_cm-1": 11, "speed_km_per_s": 1.5, "lifetime_ps": 23, "percent_of_heat": 1.2}], "heat_capacity_weighted_anharmonic_linewidth_percent_of_frequency": 5.3, "cubic_forces_at_classical_thermal_displacements_percent_of_harmonic": 24, "four_phonon_percent_of_heat_carrying_phonons_scattering": 18, "tunnelling_percent_of_conductivity": 17}, "ground_state": {"method": "r²SCAN+rVV10", "program": "dft", "energy_above_hull_meV_per_atom": 0, "magnetic_order": "none"}, "notes_on_the_results": {"notes": ["The conductivity would be 20% higher without four-phonon scattering, and 1% lower in the relaxation-time approximation.", "Our own correction for the longest sound waves, which phono3py's mesh samples poorly, gives 7% of the conductivity.", "The grains' walls are taken to scatter every phonon. The conductivity in grains includes 0.12 W/(m K) of tunnelling, which was calculated again with the walls' scattering added to the modes' widths. The values by axis within one grain include tunnelling.", "Tunnelling isn't calculated again for the mean values without four-phonon scattering and with one isotope of each element, but is held at 0.12 W/(m K).", "By the fitted force constants, the lowest optical mode at Γ is 35 cm⁻¹, moving the atoms mostly perpendicular to c, with 82% of its kinetic energy on Br and 18% on Na; and the lowest mode of the waves that double the cell, at q = (0, 0, 3/2), is 22 cm⁻¹, moving the atoms mostly perpendicular to c, with 71% of its kinetic energy on Br and 22% on Te. Under 40 cm⁻¹ the fit can be off by tens of cm⁻¹, and can hide a weak instability. A mode can be low because its atoms are heavy, so these shares needn't show which atom is held most loosely.", "At 300 K its phonons are strongly damped. Heat then also shifts their frequencies, which is left out, and can change the value by a third or more.", "A separate calculation of its harmonic spectrum, by frozen waves, found no imaginary mode at its own wavevectors."]}, "run_times": {"this_property": ["Drawing of randomly displaced supercells: 2 s on 4 vCPUs (AMD EPYC).", "r²SCAN+rVV10 single point, 116 runs: from 13 s (27 atoms, 4 k-points) to 40 s (36 atoms, 4 k-points) on 4 vCPUs (Intel Xeon), summing to 44 min.", "r²SCAN+rVV10 single point, 46 runs: from 5 s (45 atoms, 4 k-points) to 24 s (45 atoms, 2×2×2 k-mesh) on 16 vCPUs, summing to 9.1 min.", "r²SCAN DFPT permittivity and Born charges with their ground state (9 atoms, 4×4×4 k-mesh, further k-points of its own for the field's response): 14 s on 16 vCPUs (Intel Xeon).", "phono3py and FourPhonon, phonon Boltzmann transport with three-phonon scattering and randomly sampled four-phonon processes, after a fit of force constants to given forces (9 atoms, 1,089 three-phonon q-points): 3.2 min on 16 vCPUs (AMD EPYC).", "Together these used 6.3 vCPU-hours."]}}